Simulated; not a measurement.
{"formula": "BaH2", "space_group": "Pnma", "property": "lattice thermal conductivity", "of": {"temperature_K": 600}, "method": {"name": "the phonons' Boltzmann equation with three-phonon, four-phonon and isotope scattering, and wave-like tunnelling between branches, on forces from r²SCAN", "program": "The DFT code, phono3py 4.13 and FourPhonon 1.3, with our own scripts for the force constants", "known_error": "In our tests near 300 K, some in PBEsol, crystals that were too anharmonic for this method or had imaginary modes came out at 0.3 to 4 times the measured value."}, "notes": ["Wavevectors q are in the reciprocal axes of the conventional cell.", "The remaining notes are on the crystal's structure and ground state.", "The gap in r²SCAN is typically 20 to 30% too narrow, by our tests."], "caution": "Some of these results are doubtful; see the notes after them.", "structure": {"cell": {"a": 6.806, "b": 4.147, "c": 7.867}, "sites": [["Ba", "4c", 0.2394, 0.25, 0.1136], ["H", "4c", 0.3545, 0.25, 0.4292], ["H", "4c", 0.4712, 0.25, 0.8197]], "relaxed_in": "r²SCAN", "starting_structure": "a measured one from the Crystallography Open Database"}, "values": {"conductivity_W_per_m_K": null}, "ground_state": {"method": "r²SCAN", "program": "dft", "energy_above_hull_meV_per_atom": 0, "magnetic_order": "none"}, "notes_on_the_results": {"notes": ["The conductivity isn't settled, since in displacements as large as thermal motion's at 600 K the cubic forces are 30.6% of the harmonic ones, and we trust force constants of the lattice at rest only up to 30%. The fitted force constants give no imaginary phonon.", "Its phonons' widths are on average 12.9% of their frequencies, where we trust this perturbation theory only up to 8%. The solution itself came to 2.29 W/(m K), as a mean over directions. That and the figures below may be far off, and count as no values. In our tests, crystals that were too anharmonic mostly came out at 0.4 to 0.9 times their measured conductivities, but CuI at 4 times. The force constants were fitted to the forces in 118 randomly displaced supercells, with Born charges found by perturbation theory with r²SCAN.", "By direction, the solution came to 2.20 W/(m K) along a, 2.33 along b and 2.34 along c.", "The heat capacity is 1.92 MJ/(m³ K). In displacements as large as classical thermal motion's, the cubic forces are 31% of the harmonic ones. The strongest bonds set that figure, which says little of a loosely held atom. Over all the modes, most of which carry little heat, the phonons' widths are on average 12.9% of their frequencies. Four-phonon collisions make 13% of the scattering of those that carry the heat.", "Half of the heat is carried by phonons below 53 cm⁻¹, and nine tenths below 101, in a spectrum that reaches 1025 and whose widest gap runs from 127 to 498. Half is carried by free paths of over 8.0 nm, in modes that hold 3.0% of the heat capacity. Half is carried by phonons that are faster than 1.8 km/s, and half by those that live longer than 4.8 ps. These medians follow whichever modes still carry the heat, so more scattering can raise them.", "By frequency, in steps of 20 cm⁻¹ from zero, the shares of the heat are 10, 27, 17, 19, 17 and 6%, with 4% above 120. By branch, counted from the lowest at each wavevector, the first 6 carry 18, 17, 23, 5, 5 and 6%, and the other 30 together 27%.", "These are the 8 modes with the largest shares of the heat on this mesh of 637 wavevectors, each with its number of equivalent wavevectors, its frequency, speed and lifetime, and their joint share: branch 3 at q = (0, 0, 1/7), ×2, 23 cm⁻¹, 3.7 km/s, 39 ps, 2.9%; branch 3 at q = (0, 1/13, 0), ×2, 23 cm⁻¹, 3.6 km/s, 36 ps, 2.5%; branch 3 at q = (1/7, 0, 1/7), ×4, 33 cm⁻¹, 3.5 km/s, 18 ps, 2.2%; branch 3 at q = (1/7, 0, 0), ×2, 23 cm⁻¹, 3.3 km/s, 30 ps, 2.2%; branch 1 at q = (1/7, 1/13, 0), ×4, 19 cm⁻¹, 1.9 km/s, 43 ps, 1.7%; branch 1 at q = (1/7, 0, 1/7), ×4, 19 cm⁻¹, 2.0 km/s, 39 ps, 1.6%; branch 1 at q = (0, 1/13, 1/7), ×4, 17 cm⁻¹, 2.0 km/s, 40 ps, 1.6%; branch 3 at q = (1/7, 1/13, 1/7), ×8, 40 cm⁻¹, 3.4 km/s, 7.2 ps, 1.5%. The modes nearest Γ also stand for the longer waves that the mesh misses, so their shares, and those of the lowest frequencies, depend on the mesh.", "It would be 14% higher without four-phonon scattering, the same with one isotope of each element, and 2% lower by relaxation times, which treat every collision as resisting the flow. Tunnelling between modes gives 18% of it, or 0.42 W/(m K), which is left out of the shares of the heat above. Our own correction for the longest sound waves, which phono3py's mesh samples poorly, gives 8% of the conductivity. In grains of 100 nm, whose walls scatter every phonon, it is 1.96 W/(m K), or 86% as much. Of the heat in those grains, tunnelling aside, half is carried below 64 cm⁻¹ and nine tenths below 107, and the lowest three branches carry 51%. With the bulk crystal's tunnelling, the conductivity within such a grain is 1.86 W/(m K) along a, 2.05 along b and 1.96 along c. Tunnelling isn't calculated again for the mean values without four-phonon scattering, with one isotope of each element and in grains, but is held at 0.42 W/(m K).", "By the fitted force constants, the lowest optical mode at Γ is 58 cm⁻¹, moving the atoms mostly along b, with 99% of its kinetic energy on Ba; and the lowest mode of the waves that double the cell, at q = (0, 0, 1/2), is 41 cm⁻¹, moving the atoms mostly along b, with 99% of its kinetic energy on Ba.", "At 600 K its phonons are strongly damped. Heat then also shifts their frequencies, which is left out, and can change the value by a third or more. Hydrogen's zero-point motion is large, and its effect on the force constants is left out. In our test, r²SCAN gave LiH 1.5 times its measured conductivity, and NaH 3 times a pressed pellet's.", "A separate calculation of its harmonic spectrum, by frozen waves, found no imaginary mode at its own wavevectors.", "The remaining notes are on the crystal's structure and ground state.", "Learned potentials relaxed some other structures of this formula and put them higher, and DFT didn't calculate them, so one may still be lower."]}, "run_times": {"this_property": ["Drawing of randomly displaced supercells: 2 s on 4 vCPUs (Intel Xeon).", "r²SCAN single point, 110 runs: from 6 s (36 atoms, 12 k-points) to 16 s (60 atoms, 2×2×2 k-mesh) on 16 vCPUs, summing to 18 min.", "r²SCAN single point, 12 runs (36 atoms, 2×2×2 k-mesh): 12 to 15 s each on 4 vCPUs (AMD EPYC), summing to 2.7 min.", "r²SCAN DFPT permittivity and Born charges with their ground state (12 atoms, 54 k-points, further k-points of its own for the field's response): 9 s on 16 vCPUs (AMD EPYC).", "phono3py and FourPhonon, phonon Boltzmann transport with three-phonon scattering and randomly sampled four-phonon processes, after a fit of force constants to given forces (12 atoms, 637 three-phonon q-points): 3.8 min on 16 vCPUs (Intel Xeon).", "Together these used 6.0 vCPU-hours."]}}